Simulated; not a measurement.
{"formula": "Ca2Ni4Ga3Sn", "space_group": "P-4m2", "property": "optical response and colour of a metal", "method": {"name": "r²SCAN", "program": "dft", "known_error": "In our tests on 21 metals, its reflectance near 633 nm missed the measured one by 4 percentage points in the median, but by 19 to 28 in copper, TiN and AuAl₂, and in an earlier test by 38 in VN."}, "notes": ["The spectrum is that of independent particles, without local fields or spin–orbit coupling. The free electrons' damping isn't calculated, but taken as 0.1 eV. The transitions between bands are smeared by 0.1 eV, and their lifetimes, which would smooth peaks and dips, are left out.", "A reflectance is a flat surface's at normal incidence, and the colour is that of its mirror reflection in daylight. They and ε are means over polarisations. The film is free-standing and has that mean ε, and the sunlight is AM1.5G. The sphere is far smaller than the wavelength, and a value for a range is a mean over photon energy.", "The lowest plasmon is taken as the first energy at which ε₁ rises through zero with an ε₂ under 2, or under 5 if that zero is sharp. The strongest peak of energy loss can lie far higher. Over 8 eV ε₁ often grazes zero, so the plasmon can be many eV wide, and another zero could have counted. Its energy hasn't been tested against measurement."], "values": {"unscreened_plasma_energy_of_free_electrons_eV": 4.41, "least_unscreened_plasma_energy_over_polarisations_eV": 3.33, "polarisation_of_plasmon_and_onset": "across c", "lowest_plasmon_eV": 13.32, "interband_onset_eV": null, "reflectance_percent": {"450 nm": 50, "550 nm": 60, "633 nm": 67, "650 nm": 68}, "permittivity_at_633_nm": {"ε1": -10, "ε2": 13}, "interband_ε2": {"0.5 eV": 87, "0.75 eV": 56, "1 eV": 33, "1.25 eV": 24, "1.5 eV": 20, "2 eV": 12, "3 eV": 8.0, "5 eV": 6.1}, "plasmonic_quality_−ε1/ε2_at_633_nm": 0.79, "colour_CIELAB": {"L*": 82, "a*": 0, "b*": 10, "C*": 10}, "sunlight_absorbed_by_an_opaque_piece_percent": 33, "daylight_through_a_10_nm_film_percent": 34, "width_of_hyperbolic_range_eV": 0.0, "absorption_of_a_small_sphere_in_water_um2_per_um3": {"400 to 700 nm": 26, "700 to 1350 nm": 4.9}, "mean_interband_ε2_from_800_to_2500_nm": 40}, "structure": {"cell": {"a": 4.203, "c": 9.74}, "sites": [["Ca", "2g", 0, 0.5, 0.2356], ["Ni", "1a", 0, 0, 0], ["Ni", "1b", 0.5, 0.5, 0], ["Ni", "2g", 0, 0.5, 0.6413], ["Ga", "1c", 0.5, 0.5, 0.5], ["Ga", "2g", 0, 0.5, 0.8849], ["Sn", "1d", 0, 0, 0.5]], "relaxed_in": "r²SCAN", "starting_structure": "a calculated one from the Alexandria database"}, "ground_state": {"method": "r²SCAN", "program": "dft", "energy_above_hull_meV_per_atom": 87, "magnetic_order": "none"}, "notes_on_the_results": {"notes": ["The free electrons' plasma energy is 4.41 eV (4.9 across c and 3.3 along c). The plasmon is given for light polarised across c, where the crystal conducts best. That polarisation's ε₁ first rises through zero at 3.91 eV, but with an ε₂ of 5.6 that is too damped to count as a plasmon. The lowest zero that is sharp, or has little loss, is the plasmon at 13.32 eV.", "Up to 8 eV, the mean ε₂ of the transitions between bands has a local peak of 8.7 at 4.6 eV. For light polarised across c, the ε₂ of the transitions between bands is already over 1 at 0.3 eV, the lowest energy that is looked at, so no onset is given. A clear window, in which it stays under 1 just above the plasmon, is looked for only where the plasmon lies under 5 eV.", "At 633 nm, depending on the polarisation, it reflects 65% across c and 70% along c, a contrast of 5 points.", "Between 0.5 and 5 eV, a small sphere of it in water absorbs with its most prominent peak at 3.76 eV, where its cross-section for each volume is 57 μm² per μm³ and ε is −0.92 + 5.9i. By 5 eV that cross-section has risen further, to 81. The sphere's plasmon needs ε₁ near −3.5 and a small ε₂.", "From 4.32 eV to 4.58 eV, ε₁ is negative for one polarisation and positive for another, and that is the widest of several such stretches. But to count as hyperbolic it has to be larger in size than ε₂ in both, and no such range is 0.05 eV wide. Within that stretch it comes nearest at 4.56 eV, where ε is −0.58 + 8.0i across c and 0.76 + 10i along c."]}, "run_times": {"this_property": ["r²SCAN single point with independent-particle optics (10 atoms, 384 k-points, 192-point k-mesh for the optics, 158 bands, k·p interpolation between the k-points): 2.0 min on 4 vCPUs (Intel Xeon)."]}}